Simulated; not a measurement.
{"formula": "MgHfPd2Ga2", "space_group": "P-3m1", "property": "Bader charges", "method": {"name": "r²SCAN, with Bader's analysis of the density", "program": "our DFT code", "known_error": "In our tests on over 100 crystals, our DFT code's and VASP's mean charges of an element differed by 0.01 e in the median, and by about 0.3 e at most, in perchlorates, where our DFT code's match a calculation with all the electrons."}, "notes": ["A Bader charge is not an oxidation state: in a salt it's usually smaller, and in an alloy it also counts how the atoms share the space.", "Our own script averages the atoms' charges, and gives any maximum of the density on a bond between two like atoms of a non-metal or metalloid to those atoms.", "Electrons between the atoms, as in an electride, count as an atom's unless the density has a maximum there.", "The values leave out spin–orbit coupling."], "values": {"mean_charges_e": {"Mg": 1.61, "Hf": 1.58, "Pd": -1.36, "Ga": -0.24}, "mean_basin_volumes_Å3": {"Mg": 5.8, "Hf": 14.5, "Pd": 22.8, "Ga": 17.3}}, "structure": {"cell": {"a": 4.376, "c": 6.052}, "sites": [["Mg", "1a", 0, 0, 0], ["Hf", "1b", 0, 0, 0.5], ["Pd", "2d", "1/3", "2/3", 0.2554], ["Ga", "2d", "1/3", "2/3", 0.7453]], "relaxed_in": "r²SCAN", "starting_structure": "a calculated one from the Alexandria database"}, "ground_state": {"method": "r²SCAN", "program": "our DFT code", "energy_above_hull_meV_per_atom": 54, "magnetic_order": "none"}, "run_times": {"this_property": ["Our DFT code, r²SCAN single point with Bader charges (6 atoms, 972 k-points): 20 s on 4 vCPUs (AMD EPYC)."]}}